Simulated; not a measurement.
{"film": "amorphous In–Ga–Zn oxide (In:Ga:Zn = 3:1:1)", "defect": "an oxygen vacancy", "method": "Plane-wave PAW DFT in VASP 6.6.1, with the potentials In_d, Ga_d_GW, Zn, O and H, at 450 eV, in a periodic amorphous cell of about 72 metal atoms, made self-consistent at the one k-point (¼, ¼, ¼). Each run begins with a rough one in PBEsol, which in a charged cell gives a BRMIX warning, as it starts from neutral atoms. Every run is a single point at a structure that r²SCAN relaxed in our DFT code, in a cell that a learned potential had quenched. A defect's structure is a minimum from a search about one site. It needn't be the lowest there, nor its charge the stable one. The cell has one defect for about 100 O, and a uniform background cancels any charge. Its O are matched to the perfect film's by the least movement, which also names any vacant site, and a distance from the defect is from the nearest of that site and its H. r²SCAN and LAK are meta-GGAs, and HSE06 is a screened hybrid. A shift is a core electron's binding energy, as XPS sees it, less its element's mean in the perfect cell. An initial-state shift has no hole, and is that of the depth of r²SCAN's 1s level, for the metals too. A shift with the hole comes from the cost in total energy of taking an electron from one atom's O 1s, In 3d, Ga 2p or Zn 2p shell and out of the cell, while the valence electrons relax, without spin, and the atoms and the other core electrons are held. That cost less the 1s level's depth is set against its mean over eight O, or two atoms of that metal, drawn at random from the perfect cell, and the difference is added to the initial-state shift. A defect's cell is aligned with the perfect one on the levels of the half of the atoms that lie furthest from the defect. The atoms described are any hydroxyl's O, the nearest metal to any H on metal and, where electrons are trapped, the nearby metal or pair of metals whose spheres gain most s electrons in r²SCAN. Beside an H, those must also match the metals that hold the electrons in our DFT code. If that leaves no O or no metal, the most changed one is added, which is that within 4 Å whose 1s level the defect moves most, up or down. In, Ga and Zn count as bonded to O within 2.65, 2.35 and 2.5 Å, and to H within 2.45, 2.2 and 2.25, and H to O within 1.3.", "film's_making": "The film is modelled by 8 cubic, periodic and stoichiometric cells of 168 atoms, with no surface and no hydrogen of their own. A learned potential cooled each from a melt, at 10 K/ps from 1,900 to 700 K, at no pressure. r²SCAN relaxed the cells to zero pressure, though a cube keeps a shear stress of about 1 GPa, and aged them: it put a vacancy (neutral, and +2) or a proton at each O, or a hydride beside each metal atom, relaxed, undid that and relaxed again, and kept any form that was over 0.04 eV lower with no O–O or metal–metal bond. A wider search can still find lower ones. A sputtered or ALD film isn't made so, and its structure may differ.", "known_errors": "An initial-state shift can have the wrong sign beside a defect: in our first 450 or so defects, r²SCAN's hole added 0.4 to 1.0 eV at a hydroxyl, and took 0.3 to 1.0 eV from a metal with trapped electrons, 0.2 ± 0.1 from a hydride's metal and 0.1 ± 0.2 from an O beside a vacancy. Beside a charged defect that was alone, with no free carriers, the shifts would be roughly 0.2 eV higher for each positive charge and lower for each negative one, which can be 100% of them, and that isn't added. The few drawn atoms leave the zero of the shifts with a hole unsure by about 0.04 eV, or 8% of a shift of 0.5 eV. In five defects' cells, a cutoff of 600 eV or four k-points moved r²SCAN's shifts by at most 0.01 eV, or 2% of their mean size. Between gases, such shifts were within about 5% of those of PySCF with all electrons, though each metal had only two or three gases. No larger cell was tried, and no second code has repeated a film.", "lab_check": "Against hydroxyls' measured O 1s shifts in eight crystalline hydroxides and oxyhydroxides, r²SCAN's were 14% (0.16 eV) off on average, mostly too small, which passes our bar of 25%. LAK's and HSE06's were 12% off. In amorphous InGaZnO₄, ZnGa₂O₄ and ZnAl₂O₄, seven separations of O 1s from a metal's line, less the same in that metal's own oxide, were 92% (0.23 eV) off in r²SCAN, which misses that bar, though the sources themselves scatter by 0.1 to 0.3 eV. The shifts of metal–metal bonds in GaSe and InSe had the right sign and were 33% too small, but are too few for a test. No shift at a vacancy or a hydride was checked.", "series": "XPS shifts: oxygen vacancies in amorphous In–Ga–Zn oxide (In:Ga:Zn = 3:1:1)", "cell": {"name": "cell 8, site 148", "atoms_with_no_defect": "In42 Ga14 Zn14 O98", "side_Å": 12.97, "film's_density_g/cm³": 6.27}, "charge": "+2", "metals_about_the_vacant_site_in_the_perfect_film": "InGa2", "atoms_within_4_Å_of_the_defect_or_described_below,_by_their_numbers_in_this_cell,_xyz_in_Å": "the vacant site: 0.00 0.00 0.00; Ga 50: -1.43 1.30 0.79; Ga 55: -0.67 0.08 -2.10; O 166: -1.83 -0.83 -0.92; O 84: -0.85 0.19 2.11; O 150: -1.23 1.81 -1.01; O 90: 2.59 0.06 0.20; O 114: 1.00 1.03 -2.40; In 21: 1.95 -1.86 0.85; O 161: 0.33 -2.97 0.03; O 141: 0.20 -1.63 -2.57; O 116: 1.35 2.77 0.23; In 30: 2.88 -0.15 -1.84; In 39: -1.33 -2.77 -1.58; O 77: -3.26 0.83 1.14; O 140: 1.90 -1.15 2.78; In 0: 0.42 3.18 -1.56; O 133: -1.32 3.00 1.50; In 14: 0.70 0.34 3.60; Zn 68: -1.11 -3.33 1.28; O 153: 2.89 -2.33 -1.08; In 4: -2.86 -0.70 2.52; O 91: -1.89 0.83 -3.28; In 36: 3.25 2.12 0.52; Zn 61: -3.72 -0.60 -1.32", "atoms": [{"line": "O 1s of atom 166", "is": "the most changed O within 4 Å", "neighbours_(and_how_many_O_each_metal_has)": "Ga at 1.88 Å (5 O), Zn at 1.95 Å (4 O), In at 2.11 Å (6 O)", "from_the_defect_Å": 2.21, "in_the_perfect_film": "Zn at 1.87 Å (4 O), Ga at 1.92 Å (6 O), In at 2.03 Å (6 O)", "moved_from_there_Å": 0.45, "initial-state_shift_in_r²SCAN_eV": -0.21, "of_which_the_change_from_the_perfect_film_eV": 0.77, "shift_with_the_hole_eV": {"r²SCAN": -0.11, "LAK": -0.09, "HSE06": -0.13}}, {"line": "Ga 2p of atom 55", "is": "the most changed metal within 4 Å", "neighbours": "O at 1.86, 1.88, 1.95, 1.97 and 2.12 Å; nearest metal In at 2.97 Å", "from_the_defect_Å": 2.2, "in_the_perfect_film": "O at 1.92, 1.95, 1.98, 2.02, 2.05 and 2.33 Å; nearest metal Ga at 2.94 Å", "moved_from_there_Å": 0.28, "initial-state_shift_in_r²SCAN_eV": 0.1, "of_which_the_change_from_the_perfect_film_eV": 0.42, "shift_with_the_hole_eV": {"r²SCAN": 0.09, "LAK": 0.14, "HSE06": 0.1}}], "other_atoms_within_4_Å": {"columns": "the atom (and its neighbours), its distance from the defect in Å, its initial-state shift in r²SCAN, and the change in that from the perfect film, in eV", "rows": ["Ga 50 (4 O, was 5 O) 2.09 0.06 0.33", "O 84 (In2Ga, was In2GaZn) 2.29 -0.24 0.14", "O 150 (InGa3) 2.41 0.50 0.64", "O 90 (In3) 2.60 -0.67 0.26", "O 114 (In2Ga2) 2.80 0.57 0.23", "In 21 (5 O) 2.82 -0.16 0.10", "O 161 (In3Zn) 2.99 0.12 0.25", "O 141 (In2Ga, was In3Ga) 3.05 0.04 0.30", "O 116 (In3) 3.09 -0.51 0.16", "In 30 (6 O) 3.42 0.01 0.05", "In 39 (6 O) 3.45 -0.21 0.25", "O 77 (InGa2) 3.55 0.38 0.12", "O 140 (In3) 3.56 -0.21 -0.01", "In 0 (6 O) 3.57 0.17 0.21", "O 133 (In2GaZn) 3.60 -0.15 0.18", "In 14 (5 O) 3.69 -0.28 0.03", "Zn 68 (4 O) 3.74 -0.13 0.12", "O 153 (In4) 3.87 0.11 0.12", "In 4 (5 O) 3.88 -0.35 0.02", "O 91 (InGa2) 3.88 -0.20 0.35", "In 36 (6 O) 3.91 -0.04 0.16", "Zn 61 (4 O) 3.99 -0.15 0.21"]}, "initial-state_shifts_in_r²SCAN_of_the_cell's_97_O": {"mean_change_from_the_perfect_film_of_the_13_within_4_Å_eV": 0.27, "greatest_eV": {"here": 0.94, "at_the_same_sites_in_the_perfect_film": 0.95}, "number_over_+0.8_eV": {"here": 2, "at_the_same_sites_in_the_perfect_film": 2}}, "rough_addition_to_the_shifts_beside_the_defect_if_it_were_alone,_with_no_background_or_free_carriers,_as_a_point_charge_in_the_film's_calculated_static_permittivity_eV": 0.37, "mean_seconds_for_one_hole_on_16_vCPUs,_with_the_last_two_starting_from_r²SCAN's_orbitals": {"the start in PBEsol": 219, "r²SCAN": 318, "LAK": 398, "HSE06": 2286}, "run_times": ["r²SCAN ground state, with core levels and field gradients, in VASP, 2 runs (167 to 168 atoms): 690 to 694 s each on 16 vCPUs (AMD EPYC).", "single points with a core hole in r²SCAN, then LAK, then HSE06, in VASP, 2 runs (167 atoms): 3,097 to 3,352 s each on 16 vCPUs (AMD EPYC).", "LAK ground state, with core levels and field gradients, in VASP (167 atoms): 951 s on 16 vCPUs (AMD EPYC).", "HSE06 ground state, with core levels and field gradients, in VASP (167 atoms): 2,586 s on 16 vCPUs (Intel Xeon)."]}